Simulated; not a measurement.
{"material": "amorphous SiO₂/largely crystalline HfO₂ with an oxide layer of 75% Sm and 25% Ta", "family": "dipole layers between amorphous silica and largely crystalline hafnia", "design": {"dopant": "Sm", "codopant": "Ta", "share": 25}, "added_cations_1e14_per_cm2": {"Sm": 5.44, "Ta": 1.81}, "method": "Learned potentials made this structure. NEP89 quenched the two films, and PET-MAD relaxed them, and then, with every mass set to 25 u, melted the middle of the stack at 5000 K, held it at 3200 K for 4.5 ps, cooled it to 1400 K in 9 ps and then to 100 K, and relaxed it. r²SCAN in our DFT code at 500 eV (PAW, Γ point, dipole correction) then relaxed it for up to 12 steps, towards 0.12 eV/Å. Atoms tagged 0 stayed where the potentials put them, and those tagged 2 moved as one body. The undoped stacks' and crystalline oxides' values were calculated beforehand in our DFT code, with the same PAW files. A threshold shift is the vacuum step of a blank, which is the same stack with a layer of HfO₂, less this stack's. The learned potential is poor for open 4f shells, so it melted Y in place of Sm, and only the DFT relaxation tells the two apart. There Sm is trivalent, with its 4f electrons held in the core, so their levels are left out of the gap.", "check_against_measurements": "This method missed its check: for six elements, differences between mean shifts were 0.32 V off, where 0.25 was allowed and predicting no change gives 0.44. That supports a large change's direction, and not its size. The other quantities are unchecked. No measured shift was compared for Sm.", "limits": "There is no silicon channel, gate metal or fixed charge, and the layer was put at the interface by hand. The potentials have no explicit long-range electrostatics. PET-MAD's energies favour large dipoles more than r²SCAN's do, so it probably exaggerates differences between layers. The slab's free faces can set its gap. The melt's height is fixed by an assumed volume for each oxide, which the added thickness mostly repeats.", "note": "This is one small glass. Its step scatters from glass to glass by 0.6 to 1.2 V, depending on the layer, so only the mean of many is a prediction. A state's shares are as our DFT code divides it among the atoms, and another division would give other shares.", "caution": "Some of these results are doubtful; see the notes after them.", "zero_of_the_shifts": "The blank only adds HfO₂ to HfO₂, which should shift nothing, yet its vacuum step lies 0.26 ± 0.05 V from that of the stack with no layer, for an unknown cause. So the zero of these shifts is unsure by about that much, and those from the blank were mostly more negative than the measured ones.", "threshold_shift_of_all_cells_V": {"mean": -0.351, "standard_error": 0.07, "cells": 128, "mean_from_the_stack_with_no_layer": -0.087}, "r2SCAN": {"vacuum_step_hafnia_less_silica_eV": -1.497, "slab_gap_eV": 3.747, "highest_filled_state_shares": {"O": 0.93, "Si": 0.01, "Hf": 0.04, "Sm": 0.01, "Ta": 0.0}, "lowest_empty_state_shares": {"O": 0.42, "Si": 0.0, "Hf": 0.57, "Sm": 0.01, "Ta": 0.0}, "threshold_shift_V": 0.481, "largest_force_left_eV_per_angstrom": 0.356, "dopants": {"Sm": {"effective_coordination_number": 6.02, "oxygen_bond_angstrom": 2.334, "share_of_its_oxygens_on_Si": 0.26, "share_of_its_oxygens_on_Hf": 0.71}, "Ta": {"effective_coordination_number": 4.3, "oxygen_bond_angstrom": 1.897, "share_of_its_oxygens_on_Si": 0.33, "share_of_its_oxygens_on_Hf": 0.33}}, "Si_O_Si_bridges": 43, "oxygens_on_one_Si": 10, "O_O_bonds": 0}, "structure_from_the_learned_potentials": {"cell_angstrom": [10.5, 10.5, 30.0], "elements": "O Si O O O Si Si Si Si O O Si O O O O Si O O O O O O Si O Si O O O O O Si O O O O Si O O Si O O Si O Si Si O O O Si Si Si Si O Si Si O Si O O O Si Si O O O O O O O O O O Hf O O O Hf Hf Hf O O O Hf O O O O Hf Hf Hf Hf O Hf Hf O O O O O Hf Hf O O O Hf Hf Hf O O O O O O O Hf O O O O O O O Hf O O Hf Hf Hf O O Hf O O O O Hf O O O O O O Hf O O O O Sm Sm O O O O Sm O Ta Sm Ta O O Sm O O Sm O", "tags": "1001110111111100000110001101011101111010101110000101000111010000011100012222111221212111111121221122212122212222111211122112121221112211221122121111111111111111111111", "positions_angstrom": [[4.426, 10.204, 12.229], [4.524, 10.298, 6.069], [1.972, 4.996, 6.615], [3.091, 10.464, 9.948], [3.472, 6.659, 10.673], [0.872, 5.455, 13.882], [3.104, 3.962, 7.185], [8.481, 5.892, 11.48], [5.748, 9.539, 11.559], [5.932, 5.639, 13.527], [8.9, 4.455, 12.055], [8.414, 2.841, 15.83], [5.646, 5.387, 16.136], [6.929, 3.11, 10.72], [4.598, 0.019, 7.707], [3.506, 0.895, 5.405], [0.924, 6.164, 7.08], [7.426, 4.479, 6.462], [9.435, 8.549, 8.779], [1.11, 7.952, 10.682], [9.371, 9.703, 12.599], [1.912, 10.171, 7.01], [0.801, 6.593, 8.649], [9.848, 1.529, 6.413], [8.936, 2.998, 14.323], [9.599, 3.226, 12.871], [3.828, 8.836, 5.844], [7.036, 0.013, 11.81], [4.62, 3.964, 6.518], [1.146, 1.3, 15.471], [4.466, 4.29, 11.032], [10.43, 7.543, 9.621], [3.237, 8.404, 8.363], [4.685, 1.763, 10.728], [10.055, 6.19, 14.505], [7.046, 7.764, 14.71], [3.541, 0.743, 11.309], [7.57, 10.186, 7.662], [5.571, 2.974, 12.991], [2.565, 8.672, 6.889], [9.291, 1.83, 12.079], [9.697, 3.078, 6.82], [5.427, 3.027, 11.359], [5.843, 8.104, 12.319], [6.585, 7.095, 13.297], [2.15, 1.126, 6.288], [9.974, 0.565, 7.726], [9.91, 5.659, 6.696], [6.497, 2.114, 7.049], [3.328, 5.057, 10.191], [7.138, 0.727, 6.478], [8.683, 0.311, 11.676], [8.919, 4.444, 7.168], [8.658, 4.427, 8.786], [4.135, 9.626, 8.992], [7.293, 4.32, 9.691], [5.414, 9.274, 9.96], [1.924, 6.641, 11.264], [6.092, 4.233, 8.664], [2.511, 1.429, 12.3], [2.488, 2.455, 7.184], [8.942, 10.105, 8.544], [6.124, 3.7, 7.121], [1.508, 7.546, 6.406], [8.492, 1.073, 5.634], [7.175, 5.678, 10.559], [8.875, 0.211, 10.046], [9.566, 6.58, 10.565], [3.309, 4.565, 8.65], [6.03, 0.002, 5.533], [0.724, 1.404, 5.556], [1.766, 5.057, 10.738], [3.603, 2.813, 22.777], [5.353, 3.93, 23.058], [0.106, 5.34, 22.576], [5.347, 5.3, 24.527], [1.8, 6.795, 20.695], [6.986, 0.44, 20.455], [7.093, 5.503, 20.426], [7.106, 1.346, 24.167], [7.104, 0.09, 22.586], [6.943, 4.169, 18.964], [1.852, 0.05, 24.539], [5.32, 2.948, 19.353], [7.101, 8.064, 22.768], [1.894, 9.512, 20.853], [1.906, 1.583, 20.749], [3.314, 7.515, 15.865], [0.191, 0.354, 16.801], [3.594, 0.433, 20.436], [0.087, 5.554, 20.452], [1.923, 3.083, 19.041], [3.592, 5.34, 22.576], [6.747, 6.982, 16.601], [8.857, 3.928, 23.061], [8.85, 5.303, 24.528], [3.609, 1.839, 18.856], [5.341, 4.189, 20.974], [8.859, 0.051, 24.538], [5.354, 0.051, 24.541], [5.351, 9.181, 23.068], [3.574, 5.677, 20.436], [3.6, 0.089, 22.584], [1.747, 5.3, 15.211], [0.106, 2.813, 22.778], [3.597, 6.592, 24.162], [1.854, 3.931, 23.064], [0.284, 0.476, 20.437], [0.105, 0.091, 22.58], [0.1, 8.065, 22.771], [5.357, 2.493, 24.587], [1.846, 7.744, 24.591], [8.799, 4.248, 20.954], [3.835, 4.384, 18.863], [5.258, 1.58, 20.852], [3.605, 1.344, 24.167], [10.358, 9.366, 19.235], [8.898, 1.17, 20.568], [7.538, 9.299, 19.447], [1.856, 2.493, 24.595], [5.351, 7.741, 24.589], [10.482, 4.22, 19.009], [5.507, 8.491, 17.083], [7.098, 6.594, 24.157], [9.673, 9.499, 15.92], [7.096, 5.339, 22.572], [1.797, 8.253, 19.201], [8.852, 9.181, 23.064], [0.106, 1.342, 24.168], [0.443, 1.54, 18.637], [0.307, 6.858, 18.59], [8.917, 7.923, 18.765], [7.108, 2.814, 22.774], [8.847, 7.743, 24.588], [5.34, 6.648, 20.718], [1.91, 4.251, 20.795], [1.849, 9.181, 23.065], [3.599, 8.064, 22.777], [3.394, 6.974, 18.682], [1.779, 4.069, 17.342], [1.85, 5.301, 24.538], [8.855, 2.494, 24.594], [7.01, 6.81, 18.655], [0.1, 6.595, 24.161], [8.885, 6.785, 20.43], [6.773, 2.881, 15.601], [8.092, 6.917, 12.659], [8.743, 7.138, 16.874], [0.002, 5.415, 16.781], [8.754, 2.837, 18.841], [3.775, 10.433, 15.455], [6.806, 1.604, 18.844], [0.562, 3.932, 13.237], [1.554, 6.526, 12.838], [5.427, 8.251, 19.308], [1.721, 9.336, 17.28], [5.65, 4.022, 14.608], [3.384, 5.394, 16.709], [3.594, 9.104, 16.684], [3.966, 3.562, 15.149], [8.787, 4.119, 16.75], [9.308, 8.307, 14.252], [5.317, 9.605, 20.97], [3.637, 9.559, 18.85], [2.874, 1.651, 14.402], [8.953, 1.616, 16.731]]}, "structure_after_r2SCAN": {"cell_angstrom": [10.5, 10.5, 30.0], "elements": "O Si O O O Si Si Si Si O O Si O O O O Si O O O O O O Si O Si O O O O O Si O O O O Si O O Si O O Si O Si Si O O O Si Si Si Si O Si Si O Si O O O Si Si O O O O O O O O O O Hf O O O Hf Hf Hf O O O Hf O O O O Hf Hf Hf Hf O Hf Hf O O O O O Hf Hf O O O Hf Hf Hf O O O O O O O Hf O O O O O O O Hf O O Hf Hf Hf O O Hf O O O O Hf O O O O O O Hf O O O O Sm Sm O O O O Sm O Ta Sm Ta O O Sm O O Sm O", "tags": "1001110111111100000110001101011101111010101110000101000111010000011100012222111221212111111121221122212122212222111211122112121221112211221122121111111111111111111111", "positions_angstrom": [[4.409, 10.232, 12.19], [4.524, 10.298, 6.069], [1.972, 4.996, 6.615], [3.089, 10.467, 9.938], [3.479, 6.678, 10.627], [0.806, 5.508, 13.801], [3.104, 3.962, 7.185], [8.452, 5.95, 11.488], [5.726, 9.592, 11.51], [5.852, 5.725, 13.476], [8.862, 4.51, 12.064], [8.243, 2.924, 15.8], [5.52, 5.509, 16.068], [6.935, 3.118, 10.701], [4.598, 0.019, 7.707], [3.506, 0.895, 5.405], [0.924, 6.164, 7.08], [7.426, 4.479, 6.462], [9.435, 8.549, 8.779], [1.111, 7.965, 10.663], [9.282, 9.8, 12.736], [1.912, 10.171, 7.01], [0.801, 6.593, 8.649], [9.848, 1.529, 6.413], [8.788, 3.024, 14.294], [9.497, 3.25, 12.864], [3.828, 8.836, 5.844], [7.003, 0.066, 11.777], [4.62, 3.964, 6.518], [0.612, 1.18, 15.365], [4.489, 4.333, 11.017], [10.426, 7.548, 9.614], [3.237, 8.404, 8.363], [4.646, 1.802, 10.725], [10.015, 6.308, 14.388], [6.877, 7.919, 14.628], [3.507, 0.768, 11.299], [7.57, 10.186, 7.662], [5.585, 3.023, 12.955], [2.565, 8.672, 6.889], [9.252, 1.867, 12.051], [9.697, 3.078, 6.82], [5.427, 3.05, 11.332], [5.814, 8.128, 12.195], [6.526, 7.164, 13.224], [2.15, 1.126, 6.288], [9.974, 0.565, 7.726], [9.91, 5.659, 6.696], [6.497, 2.114, 7.049], [3.34, 5.073, 10.174], [7.138, 0.727, 6.478], [8.646, 0.337, 11.688], [8.919, 4.444, 7.168], [8.658, 4.427, 8.786], [4.135, 9.626, 8.992], [7.294, 4.339, 9.686], [5.436, 9.306, 9.915], [1.938, 6.654, 11.216], [6.092, 4.233, 8.664], [2.432, 1.464, 12.232], [2.488, 2.455, 7.184], [8.942, 10.105, 8.544], [6.124, 3.7, 7.121], [1.508, 7.546, 6.406], [8.492, 1.073, 5.634], [7.168, 5.704, 10.545], [8.893, 0.173, 10.07], [9.563, 6.604, 10.581], [3.309, 4.565, 8.65], [6.03, 0.002, 5.533], [0.724, 1.404, 5.556], [1.78, 5.06, 10.718], [3.4, 3.222, 22.753], [5.15, 4.339, 23.034], [-0.097, 5.749, 22.552], [5.143, 5.71, 24.503], [1.572, 7.174, 20.677], [6.796, 0.772, 20.419], [6.935, 5.932, 20.378], [6.902, 1.756, 24.143], [6.9, 0.499, 22.562], [6.721, 4.578, 18.941], [1.649, 0.46, 24.515], [5.12, 3.314, 19.38], [6.897, 8.473, 22.744], [1.711, 9.878, 20.838], [1.706, 1.943, 20.728], [2.871, 7.737, 15.766], [-0.113, 0.533, 16.994], [3.408, 0.787, 20.406], [-0.14, 5.978, 20.416], [1.749, 3.413, 19.08], [3.388, 5.75, 22.552], [6.522, 7.134, 16.503], [8.653, 4.338, 23.037], [8.646, 5.712, 24.504], [3.44, 2.181, 18.865], [5.122, 4.577, 20.962], [8.655, 0.46, 24.514], [5.15, 0.461, 24.517], [5.147, 9.591, 23.044], [3.368, 6.047, 20.422], [3.397, 0.498, 22.56], [1.653, 5.283, 15.122], [-0.098, 3.223, 22.754], [3.393, 7.001, 24.138], [1.65, 4.34, 23.04], [0.094, 0.807, 20.438], [-0.098, 0.5, 22.556], [-0.104, 8.474, 22.747], [5.154, 2.903, 24.563], [1.642, 8.153, 24.567], [8.616, 4.647, 20.916], [3.593, 4.721, 18.877], [5.068, 1.946, 20.861], [3.401, 1.753, 24.143], [10.186, 9.736, 19.206], [8.699, 1.487, 20.575], [7.381, 9.672, 19.354], [1.653, 2.902, 24.571], [5.148, 8.15, 24.565], [10.377, 4.614, 18.972], [5.189, 8.629, 16.867], [6.895, 7.003, 24.133], [9.194, 9.467, 16.634], [6.893, 5.749, 22.548], [1.597, 8.601, 19.177], [8.648, 9.591, 23.04], [-0.098, 1.752, 24.144], [0.241, 1.864, 18.63], [0.1, 7.24, 18.498], [8.758, 8.326, 18.446], [6.904, 3.224, 22.75], [8.643, 8.153, 24.564], [5.16, 7.016, 20.646], [1.721, 4.631, 20.814], [1.646, 9.591, 23.041], [3.395, 8.474, 22.753], [3.164, 7.305, 18.659], [1.658, 4.094, 17.248], [1.647, 5.711, 24.514], [8.651, 2.903, 24.57], [6.865, 7.187, 18.517], [-0.104, 7.005, 24.137], [8.688, 7.181, 20.285], [6.611, 3.001, 15.609], [8.057, 6.971, 12.67], [8.522, 7.117, 16.67], [-0.111, 5.59, 16.734], [8.566, 3.183, 18.85], [3.406, 10.674, 15.376], [6.581, 1.965, 18.846], [0.488, 3.914, 13.251], [1.589, 6.511, 12.787], [5.243, 8.635, 19.18], [1.46, 9.568, 17.236], [5.533, 4.097, 14.532], [3.254, 5.596, 16.65], [3.292, 9.315, 16.565], [3.836, 3.7, 15.032], [8.687, 4.208, 16.674], [9.181, 8.454, 14.505], [5.107, 9.982, 20.933], [3.378, 9.932, 18.753], [2.351, 1.955, 14.356], [8.68, 1.708, 16.746]]}, "notes_on_the_results": {"known_limit": "Where our DFT code holds a lanthanide's 4f shell in the core, it uses pslibrary's PAW files with an added f projector. That projector was set by agreement with VASP, so a repeat in VASP isn't wholly independent. "}, "run_times": ["melt and quench of 2 cells with the learned potential PET-MAD, 64 runs (166 atoms): 3,091 to 5,809 s each on 4 vCPUs (AMD EPYC, Intel Xeon).", "r²SCAN relaxation in our DFT code, 128 runs (166 atoms): 147 to 1,119 s each on 16 vCPUs (AMD EPYC, Intel Xeon).", "HSE06 single point in our DFT code, 4 runs (166 atoms): 480 to 665 s each on 16 vCPUs (AMD EPYC)."]}